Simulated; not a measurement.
{"formula": "Na2Ge3P3", "space_group": "C2/m", "property": "point defect", "of": {"defect": "interstitial H"}, "method": {"name": "r²SCAN supercell at one k-point, searched from several starting structures in PBEsol, corrected for its size, and set against HSE06's band edges", "program": "VASP 6.6.1, with our DFT code for the band edges and the permittivity, and pydefect 0.10.1 for the correction", "known_error": "Hydrogen's levels were 0.07 eV from measured ones on average in eight semiconductors; formation energies were 0.5 eV off for Schottky and Frenkel pairs, nearly all in halides, and a like calculation of neutral oxygen vacancies was 0.8 eV off."}, "notes": ["Charges from +1 to −1 were calculated, in a supercell of 48 atoms whose images lie 10.3 Å apart. There, at one mean-value k-point, away from Γ, VASP relaxed 13 defect structures with PBEsol, and then, with r²SCAN, the best at each charge that the defect held. A relaxation stops, often at its first step in the second functional, once it is predicted to gain under 4 meV more in the first or 8 meV in the second, and that gain is counted. One that runs out of steps may have up to 50 meV left. The size correction (after Kumagai and Oba) uses a static permittivity of 11.3 to 13.0 by axis.", "H₂ is taken as no richer than at 1000 K and 1 bar, and all else is at 0 K.", "Only its likeliest places were calculated, so a lower one may have been missed. Only the nearest neighbours are listed, so longer bonds may be left out.", "The remaining notes are on the crystal's structure and ground state.", "The gap in r²SCAN is typically 20 to 30% too narrow, by our tests."], "structure": {"cell": {"a": 17.614, "b": 3.615, "c": 11.374, "beta": 93.06}, "sites": [["Na", "4i", 0.1531, 0, 0.0345], ["Na", "4i", 0.1674, 0, 0.3608], ["Ge", "4i", 0.01, 0, 0.207], ["Ge", "4i", 0.0433, 0, 0.5885], ["Ge", "4i", 0.3273, 0, 0.2376], ["P", "4i", 0.2522, 0, 0.804], ["P", "4i", 0.373, 0, 0.4373], ["P", "4i", 0.4356, 0, 0.1288]], "relaxed_in": "r²SCAN", "starting_structure": "a calculated one from the Open Quantum Materials Database"}, "values": {"host_band_gap_eV": 1.73, "stable_charges": [1, -1], "transition_levels": [{"charges": "+1/-1", "above_valence_band_eV": 1.35, "below_conduction_band_eV": 0.37}], "formation_energy_with_fermi_level_at_valence_band_top_eV": {"+1": 0.32, "-1": 3.03}, "formation_energy_with_fermi_level_in_mid_gap_eV": 1.18, "growth_for_these_energies": {"favours_the_defect": "most", "chemical_potentials_from_elements_at_0_K_eV": {"H": -0.71}, "in_equilibrium_with": ["H₂ gas at 1000 K and 1 bar"]}}, "ground_state": {"method": "r²SCAN", "program": "our DFT code", "energy_above_hull_meV_per_atom": 0, "magnetic_order": "none"}, "notes_on_the_results": {"notes": ["Aligned by the mean electrostatic potential, HSE06's valence-band top lies 0.19 eV below r²SCAN's, and its conduction-band bottom 0.15 eV above r²SCAN's, whose gap is 1.39 eV with the supercell's settings. Unless it is said below, a deep level stays put while those edges move, so its depth changes by that edge's shift.", "The level (+1/−1) takes more than one electron at once (negative U), and there the charge 0 lies 0.32 eV higher by a hydrogen-like estimate.", "At a charge of +1, it has 1 Ge at 1.58 Å. At a charge of −1, it has 2 Na at 2.44 Å, 4 Ge at 2.51 to 2.69 Å and 1 P at 2.57 Å."]}, "run_times": {"this_property": ["Our DFT code, r²SCAN single point (16 atoms, 48 k-points): 19 s on 4 vCPUs (Intel Xeon).", "Our DFT code, HSE06 single point with band energies (16 atoms, 60 k-points, bands at 6 k-points): 2.5 min on 32 vCPUs (Intel Xeon).", "Our DFT code, r²SCAN single point with band energies (16 atoms, 60 k-points, bands at 4 k-points): 24 s on 4 vCPUs (Intel Xeon).", "Our DFT code, r²SCAN DFPT Γ-point phonons, permittivity and Born charges with their ground state (16 atoms, 60 k-points, further k-points of its own for the field's response): 80 s on 16 vCPUs (AMD EPYC).", "pydefect, finite-size charge corrections, 13 runs: 2 s each on 4 vCPUs (AMD EPYC), summing to 26 s.", "Its runs, timed or not, include those on the perfect crystal, and any on an element, but not those behind its hull of competing phases."]}}